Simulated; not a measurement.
{"formula": "CsRb2AcF6", "space_group": "C2/m", "property": "refractive index and optical absorption", "method": {"name": "r²SCAN by independent particles, moved to HSE06's gap, without excitons, local fields, phonons or spin–orbit coupling", "program": "dft", "known_error": "In our tests on 54 crystals with direct gaps over 1.2 eV, it missed the refractive index measured below the gap by 3% on average, while Abbe numbers were about a quarter too high, and absorption near the edge was often only half the measured."}, "notes": ["The onsets rest on HSE06's gap, which is too narrow in such halides, and leave out excitons, which lower a real edge and so take back part of that error. In our tests on five, that gap lay from 1.5 eV under the measured edge of absorption to 0.3 above it.", "The remaining notes are on the crystal's structure and ground state.", "The gap of a halide in r²SCAN is typically 25 to 35% too narrow, by our tests.", "With spin–orbit coupling a gap in r²SCAN is usually too narrow, so it needn't be nearer the real one than the gap without."], "caution": "Some of these results are doubtful; see the notes after them.", "structure": {"cell": {"a": 12.197, "b": 7.122, "c": 7.06, "beta": 124.5}, "sites": [["Cs", "2a", 0, 0, 0], ["Rb", "4i", 0.2488, 0, 0.7085], ["Ac", "2d", 0, 0.5, 0.5], ["F", "4i", 0.2876, 0, 0.1326], ["F", "8j", 0.0881, 0.2684, 0.3704]], "relaxed_in": "r²SCAN", "starting_structure": "a calculated one from the Alexandria database"}, "values": {"refractive_index_at_long_wavelengths": 1.43, "electronic_permittivity": 2.03, "refractive_index_at_589_nm": 1.43, "birefringence_at_long_wavelengths": 0.004, "birefringence_at_589_nm": 0.004, "abbe_number": 86, "onset_of_direct_absorption_at_1_per_μm_eV": 7.8, "onset_above_band_gap_eV": 0.62, "onset_of_direct_absorption_at_10_per_μm_eV": 8.81, "direct_absorption_at_589_nm_per_μm": 0, "efficiency_of_an_ideal_solar_cell_0.5_μm_thick_by_direct_absorption_percent": 0.0}, "ground_state": {"method": "r²SCAN", "program": "dft", "energy_above_hull_meV_per_atom": 88, "magnetic_order": "none"}, "notes_on_the_results": {"notes": ["Every transition is moved up by 1.18 eV, which makes the least direct gap 7.17 eV, as in HSE06. That is also its band gap.", "The transition across r²SCAN's least direct gap, at Γ, is weak: its Kane energy 2|p|²/m is 0.14 eV, as a mean over polarisations. The first transition at that point whose mean Kane energy is 1 eV or more lies 0.75 eV higher.", "Direct absorption that is under 1 per μm, but can still matter in a thick piece, begins at the least direct gap of 7.17 eV.", "Some polarisation reaches 1 per μm at 7.65 eV, and at 7.82 eV all of them do, a spread of 0.17 eV. The first polarisation lies at 51° from a and the last along a, 52° apart.", "Up to 14 eV, the mean ε₂, smoothed by 0.1 eV, has a peak of 1.6 at 11.4 eV.", "Spin–orbit coupling, which is left out, narrows the least direct gap by 0.25 eV, and may move the onsets by as much."]}, "run_times": {"this_property": ["HSE06 single point with band energies (10 atoms, 3×3×3 k-mesh, bands at 5 k-points): 20 s on 16 vCPUs (Intel Xeon).", "r²SCAN single point with independent-particle optics, 2 runs (10 atoms, 4×4×4 k-mesh): 22 s (1 k-point for the optics, 42 empty bands) and 5.0 min (62 empty bands, k·p interpolation between the k-points) on 4 vCPUs (Intel Xeon).", "Together these used 27 vCPU-minutes."]}}